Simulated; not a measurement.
{"formula": "TmNiGe3", "space_group": "Cmmm", "property": "Seebeck coefficient against doping and temperature", "of": {"carriers": "electrons"}, "method": {"name": "Boltzmann equation at a constant relaxation time, on r²SCAN's bands with spin–orbit coupling", "program": "VASP 6.6.1 and BoltzTraP2 26.3.1", "known_error": "In our tests on six undoped semimetals at 300 K, it had the wrong sign in four, and missed the measured coefficients by 9 to 177 μV/K. In later tests with our DFT code on ScAs and WSi₂, whose bands overlap by over 1 eV, it had the right signs, and missed their small coefficients by up to 7 μV/K. Our only test on a doped crystal whose bands overlap by over 0.1 eV in r²SCAN was Cu₃SbSe₄, which is really a semiconductor, and there it missed measured coefficients by up to 340 μV/K."}, "notes": ["The bands are VASP's, with its own PAW files, since our DFT code can't give spin–orbit coupling with the PAW files that we made to hold 4f in the core. So their gap without the coupling can differ from the ground state's.", "Each mass is that of one parabolic band with as many electrons and the same conductivity or Seebeck coefficient. Those are of the electrons alone, and count the undoped crystal's own among them.", "The values without an axis are for grains of all orientations side by side.", "While one sign of carrier conducts, the coefficient depends on how the relaxation time changes with energy, and not on its length. The second set of values has scattering in proportion to the density of states, which in doped crystals missed measurements by more, nearly always falling short, and sometimes had the wrong sign. Among undoped semimetals it had the measured sign in CoSi, NbP, NbAs, TaAs and ScAs, but on r²SCAN's bands not in Fe₂VAl.", "Doping only moves the Fermi level in the static crystal's bands, which is crude at 10²¹ per cm³. Phonon drag and polarons are left out, and whether the crystal can be so doped or so heated isn't calculated.", "The remaining notes are on the crystal's structure and ground state.", "Tm is calculated as trivalent, with its 4f electrons held in the core, so their moment and levels are left out. Its PAW file is pslibrary's, regenerated with an added f projector that was set by agreement with VASP."], "caution": "Some of these results are doubtful; see the notes after them.", "values": {"seebeck_coefficient_microvolt_per_K": null}, "structure": {"cell": {"a": 4.047, "b": 21.379, "c": 4.031}, "sites": [["Tm", "4i", 0, 0.1683, 0], ["Ni", "4j", 0, 0.3889, 0.5], ["Ge", "4i", 0, 0.4426, 0], ["Ge", "4j", 0, 0.0577, 0.5], ["Ge", "4j", 0, 0.2832, 0.5]], "relaxed_in": "r²SCAN", "starting_structure": "a calculated one from the Materials Project"}, "ground_state": {"method": "r²SCAN", "program": "our DFT code", "energy_above_hull_meV_per_atom": 0, "magnetic_order_without_4f_moments": "none"}, "notes_on_the_results": {"notes": ["The interpolation misses further points by about 17 meV and puts a band edge 55 meV beyond every calculated level, which is more than our check allows. So the figures are only a guide, and aren't counted as this crystal's values.", "The undoped crystal's own electrons and holes change the coefficient by 10 μV/K or more up to 10²¹ per cm³ at 300 K, up to 10²¹ at 600 K and up to 10²¹ at 900 K, and the second set's often at heavier doping and lower temperature too. Those values, of which some even have their sign reversed, hang on the overlap, and on giving electrons and holes the same relaxation time.", "The bands have an overlap of 2.32 eV, against an overlap of 2.27 eV without spin–orbit coupling. A narrow gap or an overlap can change much with the method, and these results with it. The 4f electrons of Tm are held in the core. That leaves out their moments, which would scatter the carriers, and their levels, which may lie in the gap and trap them.", "Within 0.3 eV of their bottom, the conduction bands have minima at the zone-boundary point k = (0.5, 0.5, 0.5) (one valley). Here k is in the reciprocal axes of the conventional cell. Valleys with a barrier of under 15 meV between them count as one.", "BoltzTraP2 interpolated the bands from 822 k-points that symmetry leaves distinct, and misses further points in and around the overlap by about 17 meV.", "If the real crystal has a gap, even HSE06 may leave it too narrow or closed, since the structure was relaxed without one, which can move the bonds that set it.", "The undoped values hang on the overlap, and the coefficient above all on the assumption that electrons and holes have the same relaxation time. At 300 K the two sets disagree even in its sign, so the bands alone don't settle it.", "No doping that was calculated gives the coefficient the carriers' own sign, so they have no power factor."]}, "run_times": {"this_property": ["VASP, r²SCAN single point (10 atoms, 30 k-points, light settings): 2.2 min on 4 vCPUs (Intel Xeon).", "VASP, r²SCAN single point (10 atoms, 256 k-points): 5.3 min on 16 vCPUs (AMD EPYC).", "VASP, r²SCAN single point with band energies (10 atoms, 240 k-points, bands at 125 k-points): 8.8 min on 16 vCPUs (AMD EPYC).", "VASP, r²SCAN+SOC single point with band energies, 5 runs (10 atoms, 280 k-points): from 29 min (bands at 50 k-points) to 53 min (bands at 261 k-points) on 32 vCPUs (AMD EPYC), summing to 3.5 h.", "BoltzTraP2, band interpolation and Boltzmann transport (10 atoms, 32 bands, 822 irreducible k-points): 50 s on 4 vCPUs (Intel Xeon).", "BoltzTraP2, band interpolation and search for valleys (10 atoms, 32 bands, 822 irreducible k-points): 31 s on 4 vCPUs (Intel Xeon).", "Together these used 116 vCPU-hours."]}}